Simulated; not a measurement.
{"formula": "Na3Y2CrO6", "space_group": "C2/m", "property": "Bader charges", "method": {"name": "r²SCAN+U (U = 1 eV on Cr), with Bader's analysis of the density", "program": "our DFT code", "known_error": "In our tests on over 100 crystals, our DFT code's and VASP's mean charges of an element differed by 0.01 e in the median, and by about 0.3 e at most, in perchlorates, where our DFT code's match a calculation with all the electrons."}, "notes": ["A Bader charge is not an oxidation state: in a salt it's usually smaller, and in an alloy it also counts how the atoms share the space.", "Our own script averages the atoms' charges, and gives any maximum of the density on a bond between two like atoms of a non-metal or metalloid to those atoms.", "The remaining notes are on the crystal's structure and ground state.", "In our tests on oxides, the gap in r²SCAN with a U missed measured ones by 0.5 eV on average, and was about as often too wide as too narrow.", "r²SCAN+U can choose the wrong magnetic order, or give one to a crystal that really has none."], "caution": "The crystal's structure or ground state is in some doubt; see the notes after the results.", "values": {"mean_charges_e": {"Na": 0.86, "Y": 2.15, "Cr": 1.81, "O": -1.45}, "mean_basin_volumes_Å3": {"Na": 8.2, "Y": 12.3, "Cr": 8.4, "O": 15.6}}, "structure": {"cell": {"a": 5.647, "b": 9.8, "c": 5.763, "beta": 108.69}, "sites": [["Na", "2a", 0, 0, 0], ["Na", "4g", 0, 0.3445, 0], ["Y", "4h", 0, 0.1671, 0.5], ["Cr", "2d", 0, 0.5, 0.5], ["O", "4i", 0.2589, 0, 0.705], ["O", "8j", 0.2224, 0.3462, 0.7092]], "relaxed_in": "r²SCAN+U (U = 1 eV on Cr)", "starting_structure": "a calculated one from the Alexandria database"}, "ground_state": {"method": "r²SCAN+U", "program": "our DFT code", "energy_above_hull_meV_per_atom": 63, "magnetic_order": "ferromagnetic", "kind_of_order_is_decided_in_this_method": false}, "notes_on_the_results": {"notes": ["The remaining notes are on the crystal's structure and ground state.", "The magnetic order is undecided, since the lowest states are too close to rank with confidence.", "The gap depends on the order: in r²SCAN+U and on the same k-points, another state, with opposed spins and no net moment, has a gap that is 0.20 eV wider."]}, "run_times": {"this_property": ["Our DFT code, r²SCAN+U single point with Bader charges (12 atoms, 294 k-points, spin-polarised): 31 s on 16 vCPUs (Intel Xeon)."]}}